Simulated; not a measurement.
{"property": "adsorption energy", "adsorbate": "InMe3", "adsorbate_name": "trimethylindium", "adsorbate_formula": "C3H9In", "surface": "Mo(110), with half a layer of O in threefold hollows (2×1)", "series": ["Adsorption of the compounds MMe3 on Mo(110), with half a layer of O in threefold hollows (2×1), changing the central atom M", "Adsorption of InMe3 on metals with adsorbed O, changing the metal, with its usual cover of O", "Adsorption of InMe3 on the metals, nitrides and oxides that meet in selective deposition, changing the surface"], "definition": "The energy of the slab with one adsorbate, less those of the relaxed clean slab and the free adsorbate, so that a negative one means binding. It has no zero-point, thermal or spin–orbit term.", "method": "Plane-wave PAW DFT, with a dipole correction and Gaussian smearing of 0.2 eV, extrapolated to none. r²SCAN+rVV10 relaxed the slabs at a cutoff of 570 eV with a Γ-centred 3×3 mesh. rev-vdW-DF2 and vdW-DF2 each relaxed the lowest structure and its references again, with no search of its own (so a looser form may be lower in it) and with the slab scaled to its own lattice, at 510 eV (570 for vdW-DF2). The free adsorbate is in a box, at Γ with 0.01 eV of smearing, relaxed from a conformer that the learned potential OrbMol chose. The DFT code's cutoffs are the middle of a smooth edge, and its single points have its search for lower electronic states. The slab's runs have no spin.", "slab": "The slab was cut from the bulk crystal, with 4 atomic layers. The lowest 2 are held at the bulk's places. Its cell has 64 Mo and 8 O, and one adsorbate on one side, which is 0.89 per nm².", "search": "The learned potential PET-MAD with D3 and another learned potential proposed poses from 240 starts and 48 further moves. DFT took a few steps in 12 trials, and went on to relax 8. The search was for the whole molecule, and didn't look for its reactions, whose products may lie much lower. Starts were put in contact, so a barrier may lie between the gas and a structure here.", "known_errors": "This sort of face wasn't checked against measurements. On others r²SCAN+rVV10 mostly bound small adsorbates too strongly, with mean errors of 23% for atoms, radicals and CO on bare metals, 31% for other molecules there and 41% on bare conducting compounds. Against the RPA on its own structures, on Cu, Ru, Mo and TiN, r²SCAN+rVV10 bound molecules more strongly by 0.42 eV on average (44%, in 38 cases), and atoms and radicals by 0.45 eV (12%, in 17). rev-vdW-DF2 did so by 21% and 13%. In 70 random cases, two searches that were at least as thorough as this one differed by over 0.05 eV in five (by up to 1.2 eV, or about 50%), and in a sixth only one of them found a minimum with the molecule whole. So a lower structure is missed in a few per cent or more. In 25 cases, 1.3 to 2 times the area moved the energy by 0.02 eV on average (1%), and 0.19 at most. On ten metallic faces two more held layers moved CO's and O's energies by 0.06 eV on average (2%), and by 0.13 at most.", "notes": ["The pattern of O is borrowed from W(110)."], "adsorption_energy_eV": {"r²SCAN+rVV10": -1.02, "rev-vdW-DF2": -0.79, "vdW-DF2": -0.73}, "agreement": "The 3 functionals agree on the sign. They span 0.29 eV, or 28% of r²SCAN+rVV10's value.", "lower_product_from_another_start": {"about": "So in r²SCAN+rVV10 the whole adsorbate is at best metastable. The barrier to this wasn't calculated and may be high, and other products may lie lower.", "binding": "It is split into CH3In (bonded to the surface's Mo) and 2 × CH3 (bonded to the surface's Mo). Within the adsorbate 2 In–C bonds opened.", "energy_from_the_same_zero_eV": {"r²SCAN+rVV10": -2.27, "rev-vdW-DF2": -2.01, "vdW-DF2": -1.04}}, "log10_of_the_desorption_rate_per_s": {"about": "Only an estimate, which takes the binding energy for the barrier. Its prefactor of 1e16 per second is assumed, and could be off by two or three powers of ten. Each 0.1 eV of error in the energy is about another, and r²SCAN+rVV10 mostly binds too strongly, so the true rate is probably higher, and may lie outside the range. A reaction may come first.", "150 °C": {"r²SCAN+rVV10": 4, "range_over_the_functionals": [4, 7]}, "300 °C": {"r²SCAN+rVV10": 7, "range_over_the_functionals": [7, 10]}}, "in_r²SCAN+rVV10": {"geometry": {"about": "A bond here is a distance within 0.4 Å of the sum of two covalent radii, or 0.3 Å with H.", "binding": "Its In is bonded to 1 O of the surface.", "bonds_to_the_surface": {"adsorbate In (which had bonds to 3 C) to surface O (which had bonds to 3 Mo)": {"ang": [2.4], "bond_index_ICOBI": [0.26]}}, "height_of_its_lowest_C_over_the_outermost_O_ang": 1.89, "its_most_changed_bonds_free_and_adsorbed_ang": {"In–C": [[2.169, 2.22], [2.169, 2.182], [2.169, 2.164]], "C–H": [[1.091, 1.115], [1.09, 1.093], [1.092, 1.09], [1.089, 1.091]]}, "angles_free_and_adsorbed_deg": {"at its bonded In": [[119.3, 120.0, 120.7], [112.6, 117.4, 127.3]]}, "largest_move_in_the_slab_but_for_H_ang": {"O": 0.08}, "shortest_distance_to_its_periodic_images_ang": 5.48}, "parts_of_the_energy_eV": {"straining_the_slab": 0.07, "straining_the_adsorbate": 0.11, "between_its_periodic_images_without_the_slab": 0.0, "joining_the_two_in_those_shapes": -1.2}, "rVV10's_term_within_the_whole_eV": -0.52, "bader_charges_e": {"net_on_the_adsorbate's_atoms": 0.03, "at_its_closest_bonds_before_and_after": {"adsorbate In (which had bonds to 3 C)": [1.23, 1.3], "surface O (which had bonds to 3 Mo)": [-1.09, -1.18]}}, "dipole_of_the_free_adsorbate_debye": 0.01, "work_function_clean_and_covered_eV": [5.17, 4.97], "structure": {"about": "In Å, from the slab's nearest atom, with z along the outward normal.", "cell_ang": [[10.891, 0.0, 0.0], [-3.63, 10.268, 0.0], [0.0, 0.0, 29.0]], "adsorbate": ["In 1.39 -1.58 3.38", "C 3.19 -0.60 4.09", "H 3.15 -0.38 5.15", "H 3.31 0.34 3.54", "H 4.06 -1.24 3.90", "C 0.89 -3.70 3.53", "H 1.75 -4.32 3.26", "H 0.04 -3.95 2.90", "H 0.62 -3.92 4.57", "C -0.39 -0.30 3.02", "H -1.21 -0.56 3.69", "H -0.16 0.76 3.10", "H -0.82 -0.51 2.01"], "nearest_atoms_of_the_slab": ["Mo 0.00 0.00 0.00", "O 2.31 -1.71 1.16", "O 1.49 0.88 1.12", "O 3.24 -4.28 1.13", "Mo -2.59 -0.10 0.01", "O -3.12 -1.73 1.12", "O -2.21 -4.29 1.12", "Mo -1.68 -2.67 0.00", "Mo -0.77 -5.23 0.01", "O 0.52 3.42 1.12", "Mo 0.90 -2.57 -0.07", "Mo 1.83 -5.12 -0.05", "O -4.02 0.85 1.12", "Mo 2.87 -0.09 0.00", "O -1.30 -6.85 1.12", "Mo -0.89 2.58 -0.06"]}}, "as_the_other_functionals_relaxed_it": {"rev-vdW-DF2": {"lattice_longer_by_percent": 0.1, "bond_from_its_In_to_O_ang": 2.48}, "vdW-DF2": {"lattice_longer_by_percent": 2.7, "binding": "Its In is near enough to the surface's O for a long or partial bond.", "distance_from_its_In_to_O_ang": 2.61}}, "orbital_levels_from_the_vacuum_eV": {"about": "An empty level within 1.2 eV of the vacuum is left out.", "r²SCAN+rVV10": {"free_adsorbate": {"highest_filled": -6.04, "lowest_empty": -1.29}}}, "runs_below": "They are those on the slab with its adsorbate, and any that ran out of memory. The references' had like inputs, and are left out with their warnings. The first steps were stopped after six on purpose, which the DFT code can call a failure.", "run_times": ["relaxations with a learned potential, and not DFT (85 atoms): 32 s on one shared H100.", "search for poses with the learned potential PET-MAD-S 1.6.0 and D3 (85 atoms): 1,434 s on 16 vCPUs (AMD EPYC).", "r²SCAN+rVV10 first steps from several poses in the DFT code, 4 runs (85 atoms): 1,351 to 2,561 s each on 8 vCPUs (AMD EPYC).", "r²SCAN+rVV10 relaxation, 8 runs (85 atoms): 549 to 4,222 s each on 8 vCPUs (AMD EPYC, Intel Xeon).", "r²SCAN+rVV10 single point, 2 runs (85 atoms): 272 to 967 s each on 16 vCPUs (AMD EPYC).", "run in the DFT code that needed more memory, 3 runs: 142 to 353 s each on 8 vCPUs (AMD EPYC).", "rev-vdW-DF2 relaxation, 2 runs (85 atoms): 1,139 to 1,786 s each on 8 vCPUs (AMD EPYC).", "rev-vdW-DF2 single point, 2 runs (85 atoms): 86 to 95 s each on 16 vCPUs (AMD EPYC, Intel Xeon).", "vdW-DF2 relaxation, 2 runs (85 atoms): 913 to 928 s each on 16 vCPUs (AMD EPYC, Intel Xeon).", "vdW-DF2 single point, 2 runs (85 atoms): 101 to 129 s each on 16 vCPUs (AMD EPYC)."]}